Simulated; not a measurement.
{"formula": "MgCo4Si6", "space_group": "I-42m", "property": "plasma frequency and Fermi velocity", "method": {"name": "r²SCAN", "program": "The DFT code and BoltzTraP2 26.3.1", "known_error": "In our tests on 28 metals, its plasma frequencies missed the measured ones by 13% in the median and were mostly too high, most of all in the magnets Fe and FeSn, at 1.7 and 2.6 times the measured."}, "notes": ["BoltzTraP2 interpolated the bands from 126 irreducible k-points. The sums over the Fermi surface are at 300 K, without spin–orbit coupling. The plasma frequency is Drude's, unscreened. All electrons are taken to have one mean free path λ, which isn't calculated. Correlations that make electrons heavier are left out.", "The remaining notes are on the crystal's structure and ground state.", "r²SCAN puts the magnetic metals Cr, Fe and Co too low in energy beside many of their compounds, so one that has been made can seem unstable, most of all where that element is among its competing phases."], "structure": {"cell": {"a": 5.88, "c": 8.314}, "sites": [["Mg", "2a", 0, 0, 0], ["Co", "8i", 0.1817, 0.1817, 0.419], ["Si", "4c", 0, 0.5, 0], ["Si", "8i", 0.1675, 0.1675, 0.7022]], "relaxed_in": "r²SCAN", "starting_structure": "a calculated one from the Alexandria database"}, "values": {"plasma_frequency_eV": 3.05, "rms_fermi_velocity_1e5_m_per_s": 5.2, "resistivity_times_mean_free_path_1e-16_ohm_m2": 29.5, "lowest_plasma_frequency_eV": 1.79, "highest_plasma_frequency_eV": 3.52, "resistivity_times_mean_free_path_along_best_axis_1e-16_ohm_m2": 22.5, "resistivity_times_mean_free_path_along_worst_axis_1e-16_ohm_m2": 78.7}, "ground_state": {"method": "r²SCAN", "program": "dft", "energy_above_hull_meV_per_atom": 81, "magnetic_order": "none"}, "notes_on_the_results": {"notes": ["The plasma frequency is 3.52 eV in the ab plane and 1.79 along c, with a root mean square of 3.05. On their own k-mesh, these sums have 0.17 states per eV and atom at the Fermi level.", "The resistivity times λ is 22.5 × 10⁻¹⁶ Ω m² in the ab plane and 78.7 along c, with a harmonic mean of 29.5."]}, "run_times": {"this_property": ["r²SCAN single point with band energies (11 atoms, 7×7×7 k-mesh, bands at 59 k-points): 30 s on 4 vCPUs (Intel Xeon).", "r²SCAN single point with band energies, 2 runs (11 atoms, 7×7×7 k-mesh): 10 s (bands at 126 k-points) and 25 s (bands at 320 k-points) on 16 vCPUs (Intel Xeon).", "BoltzTraP2, band interpolation and Boltzmann transport, 2 runs (11 atoms, 4 bands): 3 s (59 irreducible k-points) and 6 s (126 irreducible k-points) on 4 vCPUs (AMD EPYC).", "Together these used 12 vCPU-minutes."]}}